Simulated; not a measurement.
{"material": "amorphous Ga₀.₈Zr₀.₂O₀.₉₇N₀.₄₂ on 4H-SiC", "family": "amorphous insulators on GaN and silicon carbide", "design": {"channel": "4H-SiC", "host": "Ga", "guest": "Zr", "share": 0.2, "nitrogen": 0.3}, "what": "one cell of amorphous Ga₀.₈Zr₀.₂O₀.₉₇N₀.₄₂", "formula": "Ga41Zr10N21O50", "method": "Quenched from the melt with the learned potential PET-MAD, which also gave the vibrations, and relaxed with its cell in r²SCAN (our DFT code). The gap with vibrations is from one snapshot, so its difference from the gap at rest is noisy. A gap is at Γ. It passes over one filled level for every 20 anions, and up to as many empty ones that are spread over fewer than ten atoms. The optical permittivity is from r²SCAN in VASP.", "check_against_measurements": {"summary": "Barriers for holes were compared with 18 photoemission values from three groups, mostly of simple oxides on GaN. A change of insulator within one group's values was 0.63 eV off, against 1.03 eV for predicting no change, but among the metal oxides alone it was hardly better than predicting no change. Barriers for electrons failed the same check (1.6 eV off, no better than no change), and oxynitrides, the interface's own dipole and the other properties are unchecked.", "properties": {"barrier for holes": {"bar": "missed, with an error in a change of 0.63 eV, where 0.5 was allowed and predicting no change gives 1.03", "least_change_taken_as_resolved": "0.65 eV"}}, "failed": {"barrier for electrons": "an error in a change of 1.63 eV, against a bar of 0.50 and 1.60 for predicting no change"}}, "known_limit": "Against 12 measured cases on GaN and SiC, ten of this method's conduction edges were within about 0.8 eV, as often high as low. MgO's was about 3 eV too low, and that of an oxide of Al and Ti 1.5 eV too high. So a change in the barrier for electrons between insulators was no better than predicting none.", "caveats": ["By our own rule, a cell is partly crystallised if its cations' strongest Bragg peak is over half a perfect crystal's. Glassy ones have 0.15 to 0.4 of it, and some lie between.", "The hybrid's gaps of these glasses can miss those of real films by about 2 eV either way. Silica's is 9.9 eV against a measured 8.9 (Afanas'ev and Stesmans, 2000), and MgO's barriers on GaN are 2.3 eV for holes and 0.1 for electrons, against a measured 1.2 and 2.8 (Supardan and colleagues, 2019)."], "quench_ps": 13.8, "partly_crystallised": false, "density_g_cm3": 4.943, "optical_permittivity_zz": 4.18, "gap_ev": {"r2scan": 2.383, "hse06": 3.316, "dielectric_dependent_pbe0": 3.956, "dielectric_dependent_pbe0_with_vibrations": 3.723}, "cations": {"Ga": {"anions_around": 4.024, "median_bond_angstrom": 1.892}, "Zr": {"anions_around": 5.9, "median_bond_angstrom": 2.139}}, "largest_force_left_ev_angstrom": 0.049, "structure_from_learned_potential": {"lattice_angstrom": [[11.738, 0.0, 0.0], [0.0, 11.738, 0.0], [0.0, 0.0, 11.738]], "sites_fractional": [["Ga", 0.632, 0.7934, 0.6947], ["O", 0.8699, 0.3227, 0.8999], ["O", 0.1276, 0.925, 0.3205], ["O", 0.6689, 0.3518, 0.0954], ["Ga", 0.0192, 0.0665, 0.8256], ["Ga", 0.8766, 0.6896, 0.0738], ["O", 0.6505, 0.5581, 0.4391], ["Zr", 0.5188, 0.653, 0.3508], ["Ga", 0.9631, 0.2627, 0.014], ["Ga", 0.7434, 0.5172, 0.3175], ["Ga", 0.3651, 0.8271, 0.5674], ["O", 0.1305, 0.8201, 0.5736], ["N", 0.834, 0.3664, 0.6288], ["O", 0.0471, 0.1407, 0.9694], ["O", 0.1831, 0.6108, 0.344], ["Ga", 0.157, 0.6843, 0.0244], ["Ga", 0.7848, 0.307, 0.4881], ["N", 0.3023, 0.1069, 0.3447], ["Ga", 0.3646, 0.0875, 0.4927], ["Ga", 0.3293, 0.6806, 0.838], ["N", 0.6262, 0.7945, 0.3511], ["Ga", 0.9974, 0.8646, 0.2468], ["N", 0.9715, 0.7545, 0.7119], ["N", 0.5361, 0.3577, 0.7424], ["N", 0.3012, 0.3766, 0.3417], ["O", 0.1142, 0.3123, 0.4929], ["O", 0.0735, 0.5541, 0.5673], ["Zr", 0.9396, 0.8163, 0.5515], ["O", 0.814, 0.5438, 0.081], ["N", 0.6742, 0.1482, 0.2387], ["Zr", 0.9041, 0.4935, 0.9279], ["O", 0.1226, 0.0784, 0.5225], ["O", 0.2841, 0.2582, 0.1025], ["Ga", 0.4009, 0.0077, 0.2633], ["O", 0.7344, 0.17, 0.8007], ["O", 0.1307, 0.7752, 0.1607], ["O", 0.3489, 0.8736, 0.2], ["O", 0.3212, 0.4447, 0.631], ["O", 0.7489, 0.7909, 0.5759], ["Ga", 0.7347, 0.0149, 0.8484], ["Ga", 0.0561, 0.4968, 0.1309], ["O", 0.8765, 0.9025, 0.373], ["N", 0.8911, 0.9815, 0.8661], ["Zr", 0.9799, 0.2862, 0.3121], ["Ga", 0.8461, 0.9296, 0.0329], ["Ga", 0.8515, 0.266, 0.7522], ["Zr", 0.23, 0.7778, 0.3075], ["Ga", 0.9305, 0.4925, 0.6347], ["Ga", 0.3748, 0.3988, 0.7771], ["Ga", 0.716, 0.6313, 0.5572], ["N", 0.0139, 0.6171, 0.0341], ["O", 0.9233, 0.9749, 0.5896], ["O", 0.6994, 0.0293, 0.4794], ["O", 0.5391, 0.1894, 0.9677], ["Ga", 0.2843, 0.5128, 0.2679], ["O", 0.0257, 0.455, 0.2794], ["N", 0.6932, 0.9937, 0.0159], ["Ga", 0.6103, 0.1042, 0.0989], ["Ga", 0.7774, 0.7809, 0.3139], ["O", 0.4712, 0.5186, 0.033], ["O", 0.8509, 0.6324, 0.318], ["O", 0.3822, 0.2374, 0.5434], ["O", 0.2347, 0.0247, 0.0514], ["Ga", 0.028, 0.1997, 0.5653], ["Ga", 0.6213, 0.1312, 0.3821], ["O", 0.6203, 0.5645, 0.2269], ["Ga", 0.1473, 0.0709, 0.365], ["Ga", 0.1678, 0.9658, 0.6294], ["N", 0.601, 0.6307, 0.673], ["O", 0.3647, 0.8016, 0.4139], ["O", 0.4986, 0.024, 0.4006], ["O", 0.4573, 0.0821, 0.1395], ["Zr", 0.0122, 0.5875, 0.4008], ["O", 0.9752, 0.974, 0.128], ["Ga", 0.0961, 0.0735, 0.1073], ["O", 0.9892, 0.1887, 0.7203], ["Ga", 0.7449, 0.2844, 0.2104], ["Ga", 0.4185, 0.5909, 0.6277], ["N", 0.8272, 0.7817, 0.9579], ["Zr", 0.3655, 0.1404, 0.985], ["Zr", 0.6372, 0.5072, 0.0571], ["O", 0.3055, 0.3346, 0.8965], ["O", 0.8709, 0.6011, 0.5354], ["Ga", 0.6058, 0.9023, 0.4636], ["O", 0.024, 0.7507, 0.3896], ["Ga", 0.2647, 0.2457, 0.2596], ["Ga", 0.5984, 0.5109, 0.7793], ["O", 0.4272, 0.5518, 0.8021], ["Ga", 0.2734, 0.3585, 0.4998], ["N", 0.6195, 0.9072, 0.8035], ["Ga", 0.4303, 0.6618, 0.0751], ["O", 0.8586, 0.8042, 0.1813], ["N", 0.3083, 0.7353, 0.9925], ["N", 0.3229, 0.7169, 0.6779], ["O", 0.1359, 0.9819, 0.7774], ["Ga", 0.3251, 0.8925, 0.0395], ["O", 0.221, 0.5097, 0.1176], ["O", 0.5245, 0.8616, 0.5927], ["Ga", 0.2187, 0.3776, 0.0163], ["O", 0.8974, 0.2545, 0.158], ["O", 0.1766, 0.633, 0.8462], ["O", 0.7081, 0.505, 0.8884], ["N", 0.0558, 0.3897, 0.0117], ["Ga", 0.5885, 0.2269, 0.8259], ["N", 0.1008, 0.173, 0.244], ["O", 0.3515, 0.1287, 0.8188], ["N", 0.9058, 0.1884, 0.4521], ["Ga", 0.8543, 0.0357, 0.4617], ["O", 0.5411, 0.1292, 0.6978], ["O", 0.562, 0.7399, 0.0386], ["Ga", 0.5788, 0.8777, 0.965], ["O", 0.6295, 0.2539, 0.489], ["Zr", 0.4419, 0.0009, 0.7599], ["O", 0.9676, 0.5286, 0.7795], ["Ga", 0.5248, 0.2623, 0.6074], ["O", 0.4297, 0.5872, 0.4744], ["Zr", 0.1232, 0.6749, 0.6885], ["Ga", 0.9073, 0.8231, 0.8325], ["N", 0.4321, 0.9546, 0.9378], ["O", 0.3812, 0.6406, 0.2318], ["N", 0.3292, 0.9805, 0.6075], ["N", 0.8024, 0.3708, 0.3388]]}, "structure_after_r2scan": {"lattice_angstrom": [[11.705, -0.057, 0.252], [-0.057, 12.034, -0.09], [0.252, -0.09, 11.608]], "sites_fractional": [["Ga", 0.6306, 0.7954, 0.6861], ["O", 0.8845, 0.3297, 0.9055], ["O", 0.1121, 0.9306, 0.3244], ["O", 0.684, 0.3401, 0.0924], ["Ga", 0.0171, 0.0753, 0.8297], ["Ga", 0.8857, 0.6906, 0.0701], ["O", 0.6493, 0.551, 0.4422], ["Zr", 0.5339, 0.6413, 0.3407], ["Ga", 0.9702, 0.267, 0.0193], ["Ga", 0.7517, 0.5081, 0.3236], ["Ga", 0.3566, 0.8297, 0.5693], ["O", 0.1268, 0.8271, 0.5804], ["N", 0.8441, 0.3594, 0.633], ["O", 0.0519, 0.1456, 0.972], ["O", 0.1809, 0.6143, 0.323], ["Ga", 0.1506, 0.7024, 0.0229], ["Ga", 0.7854, 0.3008, 0.4952], ["N", 0.3008, 0.1077, 0.3463], ["Ga", 0.3566, 0.0882, 0.4956], ["Ga", 0.3207, 0.6896, 0.8369], ["N", 0.625, 0.7883, 0.3486], ["Ga", 0.9906, 0.8755, 0.236], ["N", 0.9558, 0.7481, 0.7043], ["N", 0.5268, 0.3593, 0.7397], ["N", 0.3041, 0.3771, 0.3414], ["O", 0.1114, 0.3081, 0.4918], ["O", 0.0773, 0.5581, 0.5618], ["Zr", 0.9407, 0.8233, 0.5485], ["O", 0.8171, 0.5515, 0.0489], ["N", 0.6701, 0.1494, 0.2378], ["Zr", 0.9435, 0.4909, 0.9333], ["O", 0.123, 0.0796, 0.5287], ["O", 0.2898, 0.25, 0.1009], ["Ga", 0.3954, 0.0024, 0.2659], ["O", 0.7311, 0.1784, 0.8073], ["O", 0.1217, 0.7968, 0.1536], ["O", 0.3409, 0.8722, 0.2024], ["O", 0.3218, 0.4479, 0.6225], ["O", 0.7528, 0.779, 0.5683], ["Ga", 0.7309, 0.0231, 0.8442], ["Ga", 0.078, 0.4969, 0.1436], ["O", 0.876, 0.8991, 0.3745], ["N", 0.8858, 0.9919, 0.8623], ["Zr", 0.9847, 0.285, 0.3189], ["Ga", 0.8441, 0.9389, 0.0265], ["Ga", 0.8523, 0.2699, 0.7618], ["Zr", 0.2127, 0.785, 0.3113], ["Ga", 0.938, 0.4853, 0.6366], ["Ga", 0.3669, 0.4038, 0.769], ["Ga", 0.717, 0.6235, 0.5605], ["N", 0.0258, 0.6107, 0.0535], ["O", 0.9145, 0.976, 0.5918], ["O", 0.6937, 0.0222, 0.4737], ["O", 0.5341, 0.1856, 0.9676], ["Ga", 0.2965, 0.5139, 0.2706], ["O", 0.0291, 0.4494, 0.2886], ["N", 0.6891, 0.9954, 0.012], ["Ga", 0.6083, 0.1061, 0.0979], ["Ga", 0.7805, 0.7742, 0.3216], ["O", 0.486, 0.5197, 0.025], ["O", 0.8537, 0.6279, 0.3237], ["O", 0.377, 0.2357, 0.5445], ["O", 0.2298, 0.0169, 0.0564], ["Ga", 0.0241, 0.198, 0.5679], ["Ga", 0.6195, 0.1267, 0.384], ["O", 0.6403, 0.5513, 0.222], ["Ga", 0.1443, 0.0718, 0.3665], ["Ga", 0.1659, 0.9701, 0.6347], ["N", 0.5923, 0.6335, 0.6732], ["O", 0.334, 0.8234, 0.4164], ["O", 0.494, 0.02, 0.3994], ["O", 0.4561, 0.0717, 0.1393], ["Zr", 0.0113, 0.5876, 0.4023], ["O", 0.9627, 0.9872, 0.1299], ["Ga", 0.0928, 0.0768, 0.1094], ["O", 0.99, 0.1911, 0.7256], ["Ga", 0.749, 0.2798, 0.2151], ["Ga", 0.4168, 0.5977, 0.6231], ["N", 0.8603, 0.7938, 0.9626], ["Zr", 0.3643, 0.1253, 0.9888], ["Zr", 0.6488, 0.4893, 0.0474], ["O", 0.293, 0.3349, 0.8827], ["O", 0.868, 0.5792, 0.5371], ["Ga", 0.5944, 0.9016, 0.4529], ["O", 0.03, 0.7482, 0.3981], ["Ga", 0.2681, 0.2448, 0.2616], ["Ga", 0.5823, 0.5145, 0.78], ["O", 0.4103, 0.5549, 0.7997], ["Ga", 0.2713, 0.3572, 0.4994], ["N", 0.6229, 0.9107, 0.7954], ["Ga", 0.4388, 0.6585, 0.0678], ["O", 0.8622, 0.7949, 0.1866], ["N", 0.3117, 0.7293, 0.9977], ["N", 0.3174, 0.7177, 0.6762], ["O", 0.1224, 0.9758, 0.7837], ["Ga", 0.3229, 0.8863, 0.0427], ["O", 0.2388, 0.4926, 0.1229], ["O", 0.519, 0.8604, 0.5899], ["Ga", 0.2304, 0.3694, 0.0203], ["O", 0.9046, 0.2521, 0.1648], ["O", 0.1559, 0.6818, 0.8532], ["O", 0.6936, 0.4848, 0.8742], ["N", 0.0671, 0.3898, 0.0217], ["Ga", 0.5833, 0.2358, 0.8265], ["N", 0.1038, 0.173, 0.247], ["O", 0.3479, 0.1194, 0.8231], ["N", 0.9038, 0.1824, 0.4553], ["Ga", 0.8499, 0.0331, 0.4634], ["O", 0.541, 0.1334, 0.7], ["O", 0.5625, 0.7484, 0.0328], ["Ga", 0.576, 0.8818, 0.9603], ["O", 0.6305, 0.2464, 0.4928], ["Zr", 0.4456, 0.0007, 0.7555], ["O", 0.9942, 0.5265, 0.7753], ["Ga", 0.5175, 0.2603, 0.609], ["O", 0.4253, 0.6078, 0.4676], ["Zr", 0.1129, 0.6816, 0.6869], ["Ga", 0.917, 0.839, 0.8245], ["N", 0.4279, 0.9488, 0.9334], ["O", 0.3999, 0.6314, 0.228], ["N", 0.3278, 0.9829, 0.6129], ["N", 0.8051, 0.3647, 0.345]]}, "run_times": ["r²SCAN and HSE06 on the channel's crystal in our DFT code (8 atoms): 8 s on 16 vCPUs (Intel Xeon).", "melt, quench and vibrations of the glass with PET-MAD, 6 runs (122 atoms): 2,583 to 2,715 s each on 4 vCPUs (AMD EPYC).", "r²SCAN relaxation of the glass in our DFT code, 6 runs (122 atoms): 161 to 732 s each on 16 vCPUs (AMD EPYC, Intel Xeon).", "levels of the glass in our DFT code, once with HSE06 and twice with dielectric-dependent PBE0, 6 runs (122 atoms): 351 to 738 s each on 16 vCPUs (AMD EPYC, Intel Xeon).", "melt and quench of the insulator on the channel with PET-MAD, 10 runs (298 atoms): 1,247 to 2,070 s each on 16 vCPUs (AMD EPYC, Intel Xeon).", "r²SCAN relaxation of the stack in our DFT code, 10 runs (394 atoms): 254 to 827 s each on 16 vCPUs (AMD EPYC, Intel Xeon)."]}